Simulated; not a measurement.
{"formula": "Y11Ta5O28", "space_group": "Pm", "property": "refractive index and optical absorption", "method": {"name": "r²SCAN by independent particles, moved to HSE06's gap, without excitons, local fields, phonons or spin–orbit coupling", "program": "dft", "known_error": "In our tests on 54 crystals with direct gaps over 1.2 eV, it missed the refractive index measured below the gap by 3% on average, while Abbe numbers were about a quarter too high, and absorption near the edge was often only half the measured."}, "notes": ["The onsets share the error of HSE06's gap. In our tests on 150 semiconductors to which it gave 1 to 4 eV, HSE06 missed the measured gap by 0.3 eV on average, and was up to about 1 eV too narrow in ionic ones.", "Coordinates of k are in the reciprocal axes of the conventional cell.", "The remaining notes are on the crystal's structure and ground state.", "The gap in r²SCAN is typically 20 to 30% too narrow, by our tests."], "caution": "Some of these results are doubtful; see the notes after them.", "structure": {"cell": {"a": 7.394, "b": 7.376, "c": 10.431, "beta": 90.19}, "sites": [["Y", "1a", 0, 0, 0], ["Y", "1a", 0.0174, 0, 0.5163], ["Y", "1a", 0.4836, 0, 0.5114], ["Y", "1a", 0.5258, 0, 0.0007], ["Y", "1b", 0.027, 0.5, 0.9797], ["Y", "1b", 0.5172, 0.5, 0.4779], ["Y", "1b", 0.9973, 0.5, 0.4908], ["Y", "2c", 0.2364, 0.2426, 0.2493], ["Y", "2c", 0.7512, 0.2484, 0.7417], ["Ta", "1b", 0.4947, 0.5, 0.9709], ["Ta", "2c", 0.2505, 0.2763, 0.7312], ["Ta", "2c", 0.7576, 0.2517, 0.2418], ["O", "1a", 0.2478, 0, 0.3803], ["O", "1a", 0.2577, 0, 0.6757], ["O", "1a", 0.2678, 0, 0.1114], ["O", "1a", 0.7458, 0, 0.1688], ["O", "1a", 0.7597, 0, 0.8771], ["O", "1a", 0.7472, 0, 0.6119], ["O", "1b", 0.2503, 0.5, 0.3672], ["O", "1b", 0.2797, 0.5, 0.8408], ["O", "1b", 0.291, 0.5, 0.0921], ["O", "1b", 0.74, 0.5, 0.8832], ["O", "1b", 0.7522, 0.5, 0.6085], ["O", "1b", 0.7568, 0.5, 0.3126], ["O", "2c", 0.0341, 0.2641, 0.6205], ["O", "2c", 0.0592, 0.2324, 0.8656], ["O", "2c", 0.4666, 0.2455, 0.8756], ["O", "2c", 0.4649, 0.273, 0.6187], ["O", "2c", 0.5503, 0.2167, 0.3542], ["O", "2c", 0.5996, 0.3156, 0.0975], ["O", "2c", 0.9519, 0.2182, 0.3668], ["O", "2c", 0.9751, 0.2772, 0.1243]], "relaxed_in": "r²SCAN", "starting_structure": "a calculated one from the Materials Project"}, "values": {"refractive_index_at_long_wavelengths": 2.13, "electronic_permittivity": 4.55, "refractive_index_at_589_nm": 2.3, "refractive_index_at_589_nm_by_polarisation": {"at 29° from a": 2.17, "at 29° from c": 2.27, "along b": 2.46}, "birefringence_at_long_wavelengths": 0.108, "birefringence_at_589_nm": 0.282, "abbe_number": null, "onset_of_direct_absorption_at_1_per_μm_eV": 2.16, "onset_above_band_gap_eV": 0.24, "onset_of_direct_absorption_at_10_per_μm_eV": 2.81, "direct_absorption_at_589_nm_per_μm": 0.65, "efficiency_of_an_ideal_solar_cell_0.5_μm_thick_by_direct_absorption_percent": 17.6}, "ground_state": {"method": "r²SCAN", "program": "dft", "energy_above_hull_meV_per_atom": 30, "magnetic_order": "none"}, "notes_on_the_results": {"notes": ["Every transition is moved up by 0.66 eV, which makes the least direct gap 2.00 eV, as in HSE06. The band gap in HSE06 is 1.93 eV, and without phonons nothing is absorbed between the two.", "The transition across r²SCAN's least direct gap, at the zone-boundary point k = (0.5, 0, 0), is weak: its Kane energy 2|p|²/m is 0.02 eV, as a mean over polarisations. The first transition at that point whose mean Kane energy is 1 eV or more lies 0.88 eV higher.", "Some polarisation reaches 1 per μm at 2.10 eV, and at 2.19 eV all of them do, a spread of 0.09 eV. The first polarisation lies at 43° from a and the last at 30° from a, 74° apart.", "Up to 9 eV, the mean ε₂, smoothed, has a peak of 2.1 at 2.9 eV.", "Light of 589 nm lies above the direct gap, so the index there is the real part of a complex one, which we haven't tested and which can change fast with the wavelength. The mean index doesn't rise from 656 nm to 486, where it is 2.24 and 2.23, so it has no Abbe number.", "Sunlight (AM1.5G) offers 16.3 mA/cm² above the band gap of 1.93 eV, of which a film 500 nm thick on a mirror, with no reflection at its front, absorbs 11.8 by direct transitions. With only the radiative loss of a perfect absorber with that gap, a film's efficiency would be 17.6%.", "Spin–orbit coupling, which is left out, narrows the least direct gap by 0.09 eV, and may move the onsets by as much.", "The remaining notes are on the crystal's structure and ground state.", "Another structure of this formula, one from the Materials Project in space group P1, lies 9 meV per atom below the crystal."]}, "run_times": {"this_property": ["HSE06 single point with band energies (44 atoms, 36 k-points, bands at 6 k-points): 2.9 min on 32 vCPUs (AMD EPYC).", "r²SCAN single point with independent-particle optics, 2 runs (44 atoms, 36 k-points): 45 s (1 k-point for the optics, 136 empty bands) and 17 min (205 empty bands) on 16 vCPUs (AMD EPYC).", "Together these used 6.2 vCPU-hours."]}}